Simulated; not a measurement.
{"material": "amorphous Si₉₁Sr₉ oxynitride with 22% N", "family": "silicate glasses and oxynitrides", "design": {"base": "Si", "second": "Sr", "second_percent": 9, "third": null, "third_percent": 0, "fourth": null, "fourth_percent": 0, "nitrogen": 22}, "nominal_atomic_percent": {"N": 13.91, "O": 49.33, "Si": 33.45, "Sr": 3.31}, "method": "One cell of this glass, which learned potentials quenched from the melt and DFT then relaxed. One cell's values scatter about the glass's. Springs kept the hot anions from pairing. So fast a quench leaves more disorder than a real glass has, and the composition may really crystallise or unmix. VASP then calculated the cells in r²SCAN+rVV10 at one k-point, without spin. A cell counts as relaxed if no force is over 0.15 eV/Å. A learned potential proposes how the ions follow a strain or a field, and directions in which it slides are pinned. That can leave one cell's modulus a fifth too high. The moduli are Voigt's averages, an upper bound. Neighbours are counted within 1.32 times the cation's usual distance to its three nearest anions, and their means are over the cations. The mean bond length averages each kind of bond's median. The formation energy is from the elements' crystals and molecules, whose runs had their own cutoff and k-meshes, with no correction. The electrons' responses are plain r²SCAN's. The spectrum is of independent electrons on a finer mesh, with the empty bands raised by HSE06's shift. Tauc's line is fitted where α is 30,000 to 200,000 per cm, and no gap is given where it ends well below the cells' lowest transitions. The index is at 633 nm, from ε∞ in a finite field, with that spectrum's dispersion.", "check_against_measurements": {"summary": "Against measurements on dense films and bulk glasses of oxides and oxynitrides, this method's mean error, and its root-mean-square error in a change, were: density 1% low and 5% (45 cases); Young's modulus 18% low and 21% (29 cases); index 1% high and 3% (34 cases); dielectric constant κ 3% low and 37% (76 cases); Tauc gap 13% low and 23% (31 cases, and 1 with no value). Over amorphous materials of all sorts, they were 1% high and 2% for 50 bond lengths, and 1% high and 13% for 53 coordination numbers. No formation energy or thermal conductivity was compared.", "properties": {"density": {"bar": "met", "least_change_taken_as_resolved": "12%"}, "Young's modulus": {"bar": "missed, with an error in a change of 21% (23% among films), against a bar of 11% and 64% for predicting no change", "least_change_taken_as_resolved": "26%"}, "refractive index": {"bar": "missed, with an error in a change of 4.1% among films, against a bar of 3.5% and 19% for predicting no change", "least_change_taken_as_resolved": "7%"}, "dielectric constant κ": {"bar": "missed, with an error in a change of 37% (45% among films), against a bar of 15% and 90% for predicting no change", "least_change_taken_as_resolved": "57%"}, "Tauc gap": {"bar": "missed, with an error in a change of 23%, against a bar of 9% and 39% for predicting no change", "least_change_taken_as_resolved": "26%"}, "mean bond length": {"bar": "missed, with an error in a change of 2.7% among films, against a bar of 2% and 22% for predicting no change", "least_change_taken_as_resolved": "4%"}, "mean coordination number": {"bar": "missed, with an error in a change of 13% (15% among films), against a bar of 10% and 69% for predicting no change", "least_change_taken_as_resolved": "17%"}}}, "atoms_in_the_cell": {"N": 14, "O": 49, "Si": 33, "Sr": 4}, "density_g_per_cm3": 2.771, "youngs_modulus_gpa": 108.985, "mean_coordination": 4.297, "mean_bond_length_angstrom": 1.816, "formation_energy_ev_per_atom": -2.543, "static_dielectric_constant": 5.878, "refractive_index": 1.624, "tauc_gap_ev": 6.036, "bulk_modulus_gpa": 79.667, "shear_modulus_gpa": 42.84, "electronic_dielectric_constant": 2.597, "hse06_gap_between_levels_at_gamma_ev": 4.951, "failures": [], "structure_from_the_learned_potential": {"cubic_cell_side_angstrom": 11.061, "positions_angstrom": {"N": [[5.465, 9.627, 1.306], [5.272, 2.506, 5.132], [0.289, 2.965, 8.452], [9.461, 7.624, 10.624], [1.01, 2.329, 5.733], [9.602, 1.621, 6.781], [0.393, 8.438, 4.279], [1.405, 6.759, 2.134], [5.043, 6.812, 5.391], [4.852, 2.304, 7.951], [1.852, 10.865, 4.124], [0.21, 0.109, 7.677], [10.072, 3.104, 2.165], [10.327, 5.882, 9.093]], "O": [[8.769, 3.523, 4.979], [1.353, 4.826, 4.413], [8.726, 1.214, 3.678], [7.87, 2.612, 0.444], [3.062, 7.219, 8.835], [2.274, 9.765, 8.788], [3.086, 5.879, 0.084], [7.53, 6.012, 9.571], [0.715, 4.965, 6.801], [7.257, 2.649, 7.117], [5.407, 3.334, 10.451], [1.09, 7.517, 10.598], [4.259, 8.83, 7.168], [6.683, 8.774, 6.521], [7.864, 3.828, 2.705], [9.995, 7.947, 2.179], [3.166, 0.046, 1.515], [6.952, 1.489, 9.52], [0.57, 2.87, 11.061], [5.562, 1.097, 0.648], [1.036, 9.56, 1.902], [3.211, 8.532, 4.259], [3.29, 8.292, 0.729], [8.686, 10.711, 8.673], [5.305, 7.452, 2.829], [6.854, 9.482, 3.658], [5.713, 6.84, 8.033], [9.021, 4.98, 0.374], [11.059, 8.552, 8.413], [5.004, 0.698, 3.144], [3.27, 1.064, 6.15], [3.104, 3.779, 6.351], [6.494, 0.047, 7.424], [3.476, 5.835, 3.436], [7.562, 7.927, 1.555], [9.264, 4.26, 7.362], [2.87, 2.627, 9.75], [1.684, 4.019, 2.051], [2.907, 2.203, 3.807], [4.128, 4.806, 8.876], [9.079, 10.055, 0.97], [5.661, 7.411, 10.681], [4.517, 9.406, 9.742], [5.006, 3.357, 2.546], [7.293, 8.699, 8.943], [1.637, 4.881, 9.408], [0.918, 1.251, 1.982], [8.806, 9.967, 6.471], [1.703, 9.298, 6.391]], "Si": [[4.793, 0.091, 1.646], [2.196, 7.115, 0.662], [8.713, 3.739, 1.319], [1.775, 10.951, 2.357], [1.975, 5.339, 3.002], [6.363, 8.644, 2.411], [3.019, 5.759, 9.526], [1.023, 9.678, 7.791], [9.568, 0.038, 7.367], [8.696, 3.004, 6.519], [8.929, 2.748, 3.526], [9.001, 6.032, 10.198], [4.582, 2.28, 3.592], [3.537, 8.781, 8.614], [6.561, 7.285, 9.324], [5.43, 7.709, 6.696], [4.737, 8.668, 0.112], [4.311, 3.249, 9.261], [6.405, 2.169, 10.902], [4.169, 2.497, 6.367], [10.723, 4.619, 7.988], [0.467, 8.138, 2.668], [7.51, 9.725, 7.654], [6.409, 1.586, 7.989], [0.209, 1.797, 7.168], [2.174, 1.28, 4.928], [9.005, 8.469, 0.987], [1.579, 4.015, 5.792], [1.395, 3.29, 9.715], [0.63, 2.84, 1.656], [10.863, 7.475, 9.628], [4.192, 7.213, 4.032], [1.752, 9.208, 4.775]], "Sr": [[6.08, 4.781, 4.11], [9.18, 9.978, 3.903], [9.518, 0.752, 10.692], [5.312, 10.539, 5.251]]}}, "structure_relaxed_by_dft": {"cubic_cell_side_angstrom": 11.059, "positions_angstrom": {"N": [[5.472, 9.623, 1.312], [5.266, 2.502, 5.126], [0.297, 2.965, 8.452], [9.455, 7.627, 10.619], [1.004, 2.328, 5.722], [9.602, 1.62, 6.78], [0.402, 8.423, 4.282], [1.409, 6.756, 2.131], [5.037, 6.812, 5.396], [4.844, 2.299, 7.955], [1.85, 10.862, 4.116], [0.207, 0.106, 7.671], [10.076, 3.119, 2.18], [10.326, 5.885, 9.089]], "O": [[8.78, 3.523, 4.982], [1.363, 4.821, 4.407], [8.72, 1.212, 3.677], [7.875, 2.611, 0.451], [3.056, 7.232, 8.834], [2.277, 9.784, 8.793], [3.094, 5.882, 0.082], [7.525, 6.002, 9.569], [0.71, 4.965, 6.795], [7.245, 2.641, 7.105], [5.409, 3.338, 10.453], [1.086, 7.532, 10.604], [4.256, 8.842, 7.165], [6.681, 8.763, 6.526], [7.857, 3.819, 2.708], [9.999, 7.945, 2.177], [3.169, 0.045, 1.511], [6.962, 1.5, 9.52], [0.556, 2.881, 0.001], [5.569, 1.088, 0.64], [1.031, 9.562, 1.896], [3.221, 8.547, 4.254], [3.288, 8.298, 0.727], [8.682, 10.699, 8.666], [5.309, 7.452, 2.834], [6.86, 9.476, 3.67], [5.694, 6.841, 8.04], [9.017, 4.979, 0.373], [0.007, 8.554, 8.413], [5.012, 0.692, 3.145], [3.266, 1.06, 6.146], [3.098, 3.775, 6.355], [6.49, 0.045, 7.423], [3.482, 5.838, 3.435], [7.564, 7.915, 1.561], [9.264, 4.242, 7.381], [2.869, 2.631, 9.764], [1.691, 4.02, 2.044], [2.91, 2.193, 3.794], [4.124, 4.806, 8.87], [9.068, 10.052, 0.977], [5.654, 7.402, 10.687], [4.526, 9.412, 9.744], [5.0, 3.351, 2.532], [7.289, 8.69, 8.949], [1.632, 4.89, 9.41], [0.927, 1.258, 1.978], [8.795, 9.967, 6.456], [1.709, 9.31, 6.39]], "Si": [[4.798, 0.088, 1.646], [2.197, 7.116, 0.66], [8.716, 3.743, 1.324], [1.776, 10.951, 2.356], [1.982, 5.341, 2.997], [6.369, 8.64, 2.416], [3.02, 5.765, 9.52], [1.028, 9.683, 7.791], [9.564, 0.036, 7.357], [8.688, 3.0, 6.523], [8.931, 2.751, 3.532], [8.999, 6.032, 10.192], [4.583, 2.276, 3.589], [3.537, 8.795, 8.616], [6.554, 7.276, 9.328], [5.419, 7.709, 6.7], [4.74, 8.667, 0.117], [4.31, 3.249, 9.262], [6.407, 2.173, 10.905], [4.169, 2.496, 6.368], [10.725, 4.618, 7.991], [0.471, 8.135, 2.671], [7.505, 9.719, 7.657], [6.401, 1.586, 7.99], [0.209, 1.798, 7.167], [2.17, 1.28, 4.923], [9.004, 8.461, 0.988], [1.575, 4.011, 5.79], [1.393, 3.294, 9.717], [0.632, 2.843, 1.656], [10.86, 7.477, 9.629], [4.194, 7.219, 4.037], [1.756, 9.205, 4.775]], "Sr": [[6.062, 4.794, 4.084], [9.189, 9.973, 3.89], [9.495, 0.742, 10.683], [5.319, 10.537, 5.251]]}}, "run_times": ["melt and quench on the learned potential PET-MAD-S 1.6 (with VASP's single points, to correct its pressure), 6 runs (100 to 101 atoms): 5,862 to 7,423 s each on 4 vCPUs (AMD EPYC).", "r²SCAN+rVV10 relaxation in VASP, 6 runs (100 to 101 atoms): 338 to 11,086 s each on 16 vCPUs (AMD EPYC).", "r²SCAN response to a field in VASP, 4 runs (100 to 101 atoms): 1,685 to 4,202 s each on 16 vCPUs (AMD EPYC).", "r²SCAN+rVV10 force constants in VASP, 4 runs (100 to 101 atoms): 456 to 680 s each on 16 vCPUs (AMD EPYC).", "r²SCAN+rVV10 elastic constants in VASP, 6 runs (100 to 101 atoms): 902 to 1,558 s each on 16 vCPUs (AMD EPYC, Intel Xeon).", "HSE06 levels in VASP, 4 runs (100 to 101 atoms): 122 to 215 s each on 16 vCPUs (AMD EPYC).", "r²SCAN optical spectrum in VASP, 4 runs (100 to 101 atoms): 498 to 819 s each on 16 vCPUs (AMD EPYC)."]}